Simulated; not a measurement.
{"formula": "MgNiFe4O8", "space_group": "R3m", "property": "refractive index and optical absorption", "method": {"name": "r²SCAN+U by independent particles, moved to HSE06's gap, without excitons, local fields, phonons or spin–orbit coupling", "program": "dft", "known_error": "We have no test on magnets, and in our tests on 54 other crystals with direct gaps over 1.2 eV, it missed the refractive index measured below the gap by 3% on average."}, "notes": ["In a magnet one shift for all transitions is crude, and those within an ion's own shell, which colour many such crystals, are missing.", "The onsets share the error of HSE06's gap. In our tests on 44 magnetic insulators of 3d metals, HSE06 missed the measured gap, mostly an edge of absorption, by 0.7 eV on average, and was usually too wide.", "Coordinates of k are in the reciprocal axes of the conventional cell.", "The remaining notes are on the crystal's structure and ground state.", "In our tests on oxides, the gap in r²SCAN with a U missed measured ones by 0.5 eV on average, and was about as often too wide as too narrow.", "r²SCAN+U can choose the wrong magnetic order, or give one to a crystal that really has none."], "caution": "The crystal's structure or ground state is in some doubt; see the notes after the results.", "values": {"refractive_index_at_long_wavelengths": 2.12, "electronic_permittivity": 4.5, "refractive_index_at_589_nm": 2.21, "refractive_index_at_589_nm_by_polarisation": {"across c": 2.23, "along c": 2.16}, "birefringence_at_long_wavelengths": 0.055, "birefringence_at_589_nm": 0.071, "abbe_number": 16, "onset_of_direct_absorption_at_1_per_μm_eV": 3.49, "onset_above_band_gap_eV": 0.77, "onset_of_direct_absorption_at_10_per_μm_eV": 3.72, "direct_absorption_at_589_nm_per_μm": 0, "efficiency_of_an_ideal_solar_cell_0.5_μm_thick_by_direct_absorption_percent": 1.0}, "structure": {"cell": {"a": 5.962, "c": 14.508}, "sites": [["Mg", "3a", 0, 0, 0], ["Ni", "3a", 0, 0, 0.376], ["Fe", "3a", 0, 0, 0.7546], ["Fe", "9b", 0.1641, 0.8359, 0.2114], ["O", "3a", 0, 0, 0.1354], ["O", "3a", 0, 0, 0.6218], ["O", "9b", 0.1596, 0.8404, 0.4646], ["O", "9b", 0.178, 0.822, 0.9545]], "relaxed_in": "r²SCAN+U (U = 2.4 eV on Ni and 2.5 eV on Fe)", "starting_structure": "a calculated one from the Materials Project"}, "ground_state": {"method": "r²SCAN+U", "program": "dft", "energy_above_hull_meV_per_atom": 32, "magnetic_order": "ferrimagnetic"}, "notes_on_the_results": {"notes": ["Every transition is moved up by 1.07 eV, which makes the least direct gap 3.42 eV, as in HSE06. The band gap in HSE06 is 2.72 eV, and without a phonon or the flip of a spin nothing is absorbed between the two.", "The transition across r²SCAN+U's least direct gap, at the zone-boundary point k = (0, 0.5, 1), is forbidden or nearly so: its Kane energy 2|p|²/m is under 0.01 eV. The first transition at that point whose mean Kane energy is 1 eV or more lies 2.35 eV higher.", "The polarisations' onsets lie close together: their spread, from where one reaches 1 per μm to where all do, is 0.05 eV.", "Up to 10 eV, the mean ε₂, smoothed by 0.1 eV, has peaks of 4.9 at 5.7 eV and 6.0 at 6.5 eV.", "Sunlight (AM1.5G) offers 3.8 mA/cm² above the band gap of 2.72 eV, of which a film 500 nm thick on a mirror, with no reflection at its front, absorbs 0.5 by direct transitions. With only the radiative loss of a perfect absorber with that gap, a film's efficiency would be 1.0%.", "The remaining notes are on the crystal's structure and ground state.", "Another structure of this formula, one from the Materials Project in space group C2/m, lies 32 meV per atom below the crystal."]}, "run_times": {"this_property": ["HSE06 single point (14 atoms, 4×4×4 k-mesh, spin-polarised): 35 s on 16 vCPUs (AMD EPYC).", "r²SCAN+U single point with independent-particle optics (14 atoms, 7×7×7 k-mesh, 137 bands, k·p interpolation between the k-points, spin-polarised): 62 s on 16 vCPUs (AMD EPYC).", "r²SCAN+U single point with independent-particle optics (14 atoms, 7×7×7 k-mesh, 1 k-point for the optics, 45 empty bands, spin-polarised): 38 s on 16 vCPUs (AMD EPYC).", "Together these used 36 vCPU-minutes."]}}